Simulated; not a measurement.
{"formula": "Ba2OS", "space_group": "Cmc2_1", "property": "spin–orbit splittings at the band edges", "method": {"name": "r²SCAN with spin–orbit coupling", "program": "dft", "known_error": "In our tests on 11 semiconductors with no atom heavier than tellurium, r²SCAN's split-off energies were typically 5% under the measured ones (in Carrier and Wei, arXiv:cond-mat/0403409), while its gaps are usually too narrow, and its spin splittings have had only one test against measurement (Sakano et al., arXiv:1205.3005)."}, "notes": ["The bands, and so the gap, were made self-consistent with spin–orbit coupling, with no atom moved.", "Coordinates of k are in the reciprocal axes of the conventional cell.", "The remaining notes are on the crystal's structure and ground state.", "The gap in r²SCAN+rVV10 is typically 20 to 30% too narrow, by our tests."], "caution": "The crystal's structure or ground state is in some doubt; see the notes after the results.", "values": {"r²SCAN_gap_without_the_coupling_eV": 2.55, "r²SCAN_gap_with_the_coupling_eV": 2.52, "valence_top_at": "near k = (0.44, 0.67, 0)", "conduction_bottom_at": "Γ", "valence_spin_splitting_meV": 29, "valence_spin_splitting_coefficient_α_eV_Å": 0.19, "conduction_spin_splitting_meV": 0, "conduction_spin_splitting_coefficient_α_eV_Å": "under 0.05"}, "structure": {"cell": {"a": 4.356, "b": 16.858, "c": 6.476}, "sites": [["Ba", "4a", 0, 0.064, 0], ["Ba", "4a", 0, 0.3286, 0.0591], ["O", "4a", 0, 0.0791, 0.6163], ["S", "4a", 0, 0.3151, 0.572]], "relaxed_in": "r²SCAN+rVV10", "starting_structure": "a calculated one from the Open Quantum Materials Database"}, "ground_state": {"method": "r²SCAN+rVV10", "program": "dft", "energy_above_hull_meV_per_atom": 129, "magnetic_order": "none"}, "notes_on_the_results": {"notes": ["Without the coupling, neither edge is a threefold level that lies clear of the other bands, so no split-off energy is given.", "Spins at the valence edge: the band's two branches lie 29 meV apart. The edge lies 0.101 Å⁻¹ from the zone-boundary point k = (0.5, 0.5, 0), where time reversal makes them meet, and 12 meV higher than the band there. Near that point they part by 2αk, with a linear coefficient α of 0.19 eV Å roughly along [1 0 0], 0.07 roughly along [1 1 0], and next to nothing at right angles to both. The spins point towards the point or away from it, in a radial pattern, one way where k lies along [2 3 0] and the other way where it lies across that. Their component along any one axis makes up at most 85% of their squared length, with each direction of k weighted by its splitting squared. Rashba's pattern makes up 1% of the spins' squared length, with the same weights.", "Spins at the conduction edge: the band's two branches lie within 1 meV of each other. Near Γ they have no splitting that is linear in k, or one with a coefficient under 0.05 eV Å. The fit gives about 0.009, which is too small to be resolved here.", "The remaining notes are on the crystal's structure and ground state.", "Another structure of this formula, one built by analogy with a form of Ba₂OTe, in space group P4/nmm, lies 32 meV per atom below the crystal."]}, "run_times": {"this_property": ["r²SCAN single point, 2 runs (8 atoms): 8 s (48 k-points) and 13 s (162 k-points) on 4 vCPUs (AMD EPYC).", "r²SCAN single point with band energies, 2 runs (8 atoms, 48 k-points): 8 s (bands at 9 k-points) and 17 s (bands at 67 k-points) on 4 vCPUs (AMD EPYC).", "r²SCAN+SOC single point with band energies (8 atoms, 48 k-points, with a search for the band edges over many further k-points): 33 s on 16 vCPUs (AMD EPYC).", "Together these used 12 vCPU-minutes."]}}